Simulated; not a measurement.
{"formula": "V2CuZn", "space_group": "Pmma", "property": "magnetic ground state among collinear orders", "method": {"name": "r²SCAN", "program": "dft", "known_error": "On metals of V to Ni other than oxides and halides in our tests, it told rightly whether a magnet has a net moment or is an antiferromagnet in 82 of 96, made strong magnets' net moments 14% too large on average, and gave moments to 13 of 22 that have no magnetic order. Its competing phases and elements may have used any of our builds. Put on one zero, their energies agreed within 0.13 meV per atom in nine of ten, but about one magnetic run in fifty ended in another state."}, "values": {"magnetic_order": "none", "kind_of_order_is_decided_in_this_method": true, "net_moment_μB_per_formula_unit": 0.0}, "structure": {"cell": {"a": 3.199, "b": 3.87, "c": 8.314}, "sites": [["V", "2e", 0.25, 0, 0.1253], ["V", "2f", 0.25, 0.5, 0.8783], ["Cu", "2e", 0.25, 0, 0.6227], ["Zn", "2f", 0.25, 0.5, 0.3784]], "relaxed_in": "r²SCAN", "starting_structure": "a calculated one from the Alexandria database"}, "ground_state": {"method": "r²SCAN", "program": "dft", "energy_above_hull_meV_per_atom": 5}, "notes_on_the_results": {"notes": ["No lower state came from starting with parallel or opposed spins."]}}